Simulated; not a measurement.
{"formula": "CaBi", "space_group": "P6_3/mmc", "property": "electric field gradients and quadrupole couplings", "method": {"name": "r²SCAN+rVV10", "program": "dft", "known_error": "In our tests on 74 crystals, 83 quadrupole couplings of various elements lay typically 10% from the measured ones, and within 25% four times in five, though small ones can be far off."}, "notes": ["The gradients are for atoms at rest. Vzz is the tensor's principal value of largest size. A coupling is the size of eQVzz/h, for the isotope's tabulated quadrupole moment Q (Stone, IAEA, INDC(NDS)-0833, 2021, and for Bi arXiv:2503.19488). The gradients are calculated with harder PAW data than usual, which can change the gradients at elements other than Bi by about a tenth.", "Spin–orbit coupling is left out, which can move the gradients at and beside Bi. In our tests it moved some heavy elements' by next to nothing, and Bi's in Bi₂Se₃ by over half."], "caution": "Some of these results are doubtful; see the notes after them.", "structure": {"cell": {"a": 4.895, "c": 6.596}, "sites": [["Ca", "2c", "1/3", "2/3", 0.25], ["Bi", "2a", 0, 0, 0]], "relaxed_in": "r²SCAN+rVV10", "starting_structure": "a calculated one, made by putting other elements into a structure from the Materials Project or the Crystallography Open Database and relaxing it with the learned potential PET-OMat"}, "values": {"sites": {"Ca": {"Vzz_1e21_V_per_m2": -0.47, "asymmetry": 0.0, "isotope": "43Ca", "quadrupole_coupling_size_MHz": 0.462, "highest_NQR_line_MHz": 0.099}, "Bi": {"Vzz_1e21_V_per_m2": 96.5, "asymmetry": 0.0, "Vzz_axis": "along c (towards a neighbouring Bi)", "isotope": "209Bi", "quadrupole_coupling_size_MHz": 985, "highest_NQR_line_MHz": 164}}}, "ground_state": {"method": "r²SCAN+rVV10", "program": "dft", "energy_above_hull_meV_per_atom": 1, "magnetic_order": "none"}, "notes_on_the_results": {"notes": ["By Löwdin's projections, Bi's p orbital along the axis of Vzz holds 0.98 electrons, and the two across it 1.48 each on average. These counts move charge from anions to cations, so they compare only between sites with like neighbours, and to about 0.03 electron. In our tests such counts followed large changes of a gradient, but not always those of about 10%.", "At Ca, a coarser mesh of k-points may change the gradient by up to a quarter, or by 0.04 × 10²¹ V/m² where it is small.", "The remaining notes are on the crystal's structure and ground state.", "Spin–orbit coupling takes the ground state's density of states at the Fermi level from 0.25 to 0.33 per eV per atom."]}, "run_times": {"this_property": ["r²SCAN+rVV10 single point with electric field gradients, 2 runs (4 atoms, 800 eV cutoff): 22 s (3,757 k-points) and 29 s (8,993 k-points) on 16 vCPUs (AMD EPYC).", "r²SCAN+rVV10 single point (4 atoms, 1,960 k-points): 18 s on 4 vCPUs (AMD EPYC).", "Together these used 15 vCPU-minutes."]}}